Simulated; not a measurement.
{"material": "amorphous As₃₇Ag₅S₅₈", "nominal_atomic_percent": {"Ag": 5.0, "As": 37.0, "S": 58.0}, "how_its_cells_were_made": "The learned potential PET-MAD-S 1.6 cooled 6 melts of about 100 atoms (starting temperature 1100 to 1400 K) at 12 to 15 K/ps, under 1 GPa and with its pressure corrected to DFT's, to 45% of their starting temperature, and then to 300 K in a few ps. VASP, in r²SCAN+rVV10 without spin, then relaxed each glass's atoms and volume at 0 K. The melts were cooled under a load, which was chosen to bring six trial glasses near their measured densities. So fast a quench leaves more disorder than a real glass has, and the composition may really crystallise or unmix.", "cells": 6, "density": {"method": "The volume that VASP's r²SCAN+rVV10 gave after the learned potential's quench.", "known_error": "It was about 4% under the measured density in 32 chalcogenide glasses and films.", "g_per_cm3": 3.43}, "thermal_conductivity": {"method": "Calculated by the harmonic theory of Allen and Feldman, in r²SCAN+rVV10 without spin, by our plane-wave PAW DFT code. That relaxed each cell's atoms again at its volume, to 0.003 eV/Å, and found its force constants by perturbation theory, at 420 eV and Γ. They were interpolated to 4×4×4 wavevectors, with the long-ranged forces of the Born charges. Those forces are left out in cells 1 and 5, where the filled and empty levels at that k-point, which may be a defect's, lie within 0.5 eV, and the levels there are smeared by 0.05 eV. A mode's diffusivity sums its couplings to the others by the heat flux, and we gave that sum's delta function a Gaussian's standard deviation of 0.53 to 0.55 meV, which is four spacings of the lower half of the modes. The modes have Bose–Einstein statistics, and the structure is frozen at every temperature. Anharmonicity, the long free paths of sound waves, any electrons' heat and a film's interfaces are left out.", "known_error": "It usually reads low, and it failed its check on changes. For about 35 chalcogenide glasses and films at room temperature, it gave a median of about 0.75 of the measured value, and 0.6 to 1.15 for eight in ten. Most bulk selenides read about 0.7, as did Ge₂Sb₂Te₅, the best-measured film, while one laboratory's films and two Te-rich glasses mostly read high. It followed the changes among bulk Ge–Ga–Se glasses, but among like tellurides it did worse than assuming none. Other temperatures are unchecked, and many such glasses soften or crystallise below 600 K.", "numerical_tests": "In tests on about ten chalcogenide cells, another k-point moved the value at 300 K by up to 4%, and the recommended 500 eV by about 1% at most. Leaving out the Born charges' forces lowered it by 2 to 6%. VASP's force constants, with our own sum, gave 7% more in one cell. Twice the atoms moved GeSe₂'s by −1 ± 3%.", "cautions": ["Some of these results are doubtful; see the notes after them."], "at_300_k_w_per_m_k": 0.201, "its_standard_error_over_the_cells": 0.006, "by_cell_at_300_k_w_per_m_k": {"1": 0.219, "2": 0.206, "3": 0.208, "4": 0.196, "5": 0.179, "6": 0.197}, "thermal_diffusivity_at_300_k_mm2_per_s": 0.133, "by_temperature_w_per_m_k": {"100 K": 0.166, "150 K": 0.184, "200 K": 0.193, "250 K": 0.198, "300 K": 0.201, "400 K": 0.204, "500 K": 0.206, "600 K": 0.206}, "notes_on_the_results": {"cautions": ["In cell 2, some interpolated modes away from Γ are imaginary, and are left out."]}}, "minimum_thermal_conductivity": {"method": "Cahill and Pohl's formula, for comparison, with the speeds of sound from Voigt's averages of VASP's r²SCAN+rVV10 elastic constants. For those a learned potential proposed how the ions follow a strain.", "known_error": "It reads high. For about 35 chalcogenides, the value at 300 K was a median 1.3 times the measured one, and 1.1 to 2.1 for eight in ten. Such cells' Young's moduli average about 14% under the measured ones, so the speeds are probably a little low.", "longitudinal_and_transverse_speeds_km_per_s": [2.74, 1.47], "at_300_k_w_per_m_k": 0.36, "at_high_temperature_w_per_m_k": 0.37}, "thermodynamics": {"method": "Our harmonic sums over the same r²SCAN+rVV10 modes of our DFT code, at constant volume.", "known_error": "They weren't checked against measurements. They leave out anharmonicity, expansion, the glass transition and the configurational entropy.", "heat_capacity_j_per_g_k": {"100 K": 0.277, "150 K": 0.353, "200 K": 0.397, "250 K": 0.423, "300 K": 0.439, "400 K": 0.457, "500 K": 0.465, "600 K": 0.47}, "vibrational_entropy_at_300_k_j_per_k_and_mole_of_atoms": 34.6, "zero_point_energy_mev_per_atom": 36.1}, "vibrations": {"method": "Our sums over the same harmonic r²SCAN+rVV10 modes and Allen–Feldman diffusivities of our DFT code, with the cells pooled. A participation ratio is 1 where all atoms share a mode's energy equally.", "known_error": "They weren't checked against measurements. In four cells of various glasses, VASP's wavenumbers agreed within about 5 cm⁻¹ (root mean square). So small a cell describes the lowest band poorly, and overstates a localised mode's participation ratio.", "columns": ["per cent of the modes", "their mean diffusivity in mm²/s", "per cent of the conductivity at 300 K", "their mean participation ratio at Γ", "per cent of the infrared intensity at Γ, by the Born charges of cells 2, 3, 4 and 6"], "by_wavenumber_per_cm": {"0 to 50": [11.3, 0.353, 32.9, 0.34, 0.9], "50 to 100": [18.7, 0.212, 32.3, 0.43, 2.9], "100 to 150": [15.9, 0.126, 16.0, 0.39, 6.2], "150 to 200": [12.9, 0.063, 6.4, 0.24, 6.4], "200 to 250": [5.8, 0.018, 0.8, 0.08, 6.6], "250 to 300": [7.4, 0.061, 3.2, 0.13, 33.6], "300 to 350": [13.1, 0.062, 5.4, 0.19, 27.6], "350 to 400": [12.5, 0.036, 2.9, 0.14, 13.2], "400 to 450": [1.2, 0.004, 0.0, 0.02, 2.1], "450 to 500": [1.1, 0.0, 0.0, 0.02, 0.5], "500 to 550": [0.2, 0.0, 0.0, 0.03, 0.0]}}, "dielectric_response": {"method": "Perturbation theory in r²SCAN+rVV10 by our DFT code, on one shifted k-point, with the ions' part from the harmonic modes at Γ. One soft mode can dominate that part in a cell, so these are medians over cells 2, 3, 4 and 6.", "known_error": "These weren't checked against measurements, and defect levels in a quenched cell's gap can inflate them. In 99 chalcogenide cells the electronic constant was a median 6% above that of a method in VASP, and the static one 9%. In cells 3 and 4, the program warned that the k-points may be too few for this response.", "electronic_dielectric_constant": 7.55, "static_dielectric_constant": 12.5, "mean_born_charges_e": {"Ag": 0.98, "As": 2.0, "S": -1.36}}, "run_times": ["r²SCAN+rVV10 relaxation, perturbation theory and Allen–Feldman sums in our DFT code, 2 runs (100 atoms): 2,221 to 2,252 s each on 16 vCPUs (AMD EPYC).", "r²SCAN+rVV10 relaxation, perturbation theory with a field and Allen–Feldman sums in our DFT code, 4 runs (100 atoms): 2,133 to 4,099 s each on 16 vCPUs (AMD EPYC, Intel Xeon)."]}